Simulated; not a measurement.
{"formula": "La2ZnHfO6", "space_group": "R-3", "property": "band gap", "method": {"name": "HSE06, without phonons or spin–orbit coupling, but for the values that name the coupling", "program": "dft"}, "notes": ["The change that spin–orbit coupling makes to the gap is from HSE06 made self-consistent with it.", "Coordinates of k are in the reciprocal axes of the conventional cell."], "structure": {"cell": {"a": 5.762, "c": 13.77}, "sites": [["La", "6c", 0, 0, 0.2475], ["Zn", "3a", 0, 0, 0], ["Hf", "3b", 0, 0, 0.5], ["O", "18f", 0.0039, 0.4127, 0.2495]], "relaxed_in": "r²SCAN", "starting_structure": "a calculated one from the Alexandria database"}, "values": {"band_gap_eV": 5.96, "gap_type": "indirect, but nearly direct", "valence_top_at": "zone-boundary point k = (0.5, 0, 0.5)", "conduction_bottom_at": "Γ", "least_direct_gap_eV": 5.98, "least_direct_gap_at": "zone-boundary point k = (0.5, 0, 0.5)", "band_gap_with_spin_orbit_eV": 5.93, "least_direct_gap_with_spin_orbit_eV": 5.95}, "ground_state": {"method": "r²SCAN", "program": "dft", "energy_above_hull_meV_per_atom": 50, "band_gap_eV": 4.44, "band_gap_with_spin_orbit_eV": 4.41, "magnetic_order": "none"}, "notes_on_the_results": {"on_the_method": {"known_error": "In our tests on crystals other than halides to which it gave 4 to 6 eV, HSE06 missed 14 measured band gaps by 0.4 eV on average, nearly always too narrow, and 28 edges of absorption by as much, either way."}}, "run_times": {"this_property": ["HSE06 single point with band energies, 2 runs (10 atoms): 10 s (3×3×3 k-mesh, bands at 1 k-point) and 12 s (50 k-points, bands at 2 k-points) on 16 vCPUs (AMD EPYC).", "HSE06+SOC single point with band energies (10 atoms, 3×3×3 k-mesh, bands at 1 k-point): 54 s on 16 vCPUs (AMD EPYC).", "Together these used 20 vCPU-minutes."]}}